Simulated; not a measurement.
{"formula": "CaBi2O4", "space_group": "C2/m", "property": "point defect", "of": {"defect": "Bi on Ca's site"}, "method": {"name": "r²SCAN supercell at one k-point, searched from several starting structures in PBEsol, corrected for its size, and set against HSE06's band edges", "program": "VASP 6.6.1, with our DFT code for the band edges and the permittivity, and pydefect 0.10.1 for the correction"}, "notes": ["Charges from +3 to +1 were calculated, in a supercell of 56 atoms whose images lie 9.7 Å apart. There, at one mean-value k-point, away from Γ, VASP relaxed eleven defect structures with PBEsol, and then, with r²SCAN, the best at each charge that the defect held. A relaxation stops, often at its first step in the second functional, once it is predicted to gain under 4 meV more in the first or 8 meV in the second, and that gain is counted. One that runs out of steps may have up to 50 meV left. The size correction (after Kumagai and Oba) uses a static permittivity of 7 to 43 by axis.", "Only the nearest neighbours are listed, so longer bonds may be left out. In such a compound of Bi, HSE06's gap may be too wide as well as too narrow, and the levels' depths err with it. The edges' error also passes into the formation energies of charged states, and of those with a shallow or localised carrier."], "caution": "Some of these results are doubtful; see the notes after them.", "values": {"host_band_gap_eV": 2.91, "stable_charges": [3, 1], "further_charges_may_be_stable": true, "transition_levels": [{"charges": "+3/+1", "above_valence_band_eV": 1.12, "below_conduction_band_eV": 1.8}], "formation_energy_with_fermi_level_at_valence_band_top_eV": {"+3": -3.96, "+2": -2.72, "+1": -1.73}, "formation_energy_with_fermi_level_in_mid_gap_eV": -0.27, "growth_for_these_energies": {"favours_the_defect": "most", "chemical_potentials_from_elements_at_0_K_eV": {"Bi": 0.0, "Ca": -4.48}, "in_equilibrium_with": ["the phases into which the crystal would decompose, in its place", "elemental Bi", "solid Bi₂O₃ from the Materials Project", "solid Ca₄Bi₆O₁₃ from the Materials Project"]}, "opposite_growth": {"chemical_potentials_from_elements_at_0_K_eV": {"Bi": -1.56, "Ca": -5.52}, "in_equilibrium_with": ["the phases into which the crystal would decompose, in its place", "O₂ gas at 1000 K and 1 bar", "solid Bi₂O₃ from the Materials Project", "solid Ca₄Bi₆O₁₃ from the Materials Project"], "adds_to_formation_energy_eV": 0.52}, "capture_of_a_carrier": {"charge_before": 3, "captures": "electron", "zero_phonon_line_eV": 1.68, "relaxation_energy_eV": 1.06, "mean_phonon_energy_meV": 62, "huang_rhys_factor": 17.0, "classical_barrier_to_nonradiative_capture_eV": 0.09, "emission_peak_if_radiative_eV": null, "emission_width_at_300_K_eV": null}}, "structure": {"cell": {"a": 11.241, "b": 3.519, "c": 6.653, "beta": 112.82}, "sites": [["Ca", "2a", 0, 0, 0], ["Bi", "4i", 0.2131, 0, 0.7294], ["O", "4i", 0.1831, 0, 0.3236], ["O", "4i", 0.368, 0, 0.0434]], "relaxed_in": "r²SCAN", "starting_structure": "a calculated one from the Alexandria database"}, "ground_state": {"method": "r²SCAN", "program": "our DFT code", "energy_above_hull_meV_per_atom": 27, "magnetic_order": "none"}, "notes_on_the_results": {"notes": ["Aligned by the mean electrostatic potential, HSE06's valence-band top lies 0.47 eV below r²SCAN's, and its conduction-band bottom 0.25 eV above r²SCAN's, whose gap is 2.19 eV with the supercell's settings. These values leave out spin–orbit coupling, which narrows the ground state's gap by 0.07 eV. Unless it is said below, a deep level stays put while those edges move, so its depth changes by that edge's shift.", "The level (+3/+1) takes more than one electron at once (negative U), and there the charge +2 lies 0.12 eV higher. It isn't known whether the defect can turn negative.", "At a charge of +3, it has 6 O at 2.13 to 2.16 Å, where Ca had 6 O at 2.33 to 2.39 Å. At a charge of +1, it has 6 O at 2.36 to 2.41 Å, where Ca had 6 O at 2.33 to 2.39 Å.", "These energies put the crystal 14 meV per atom above its competing phases of other formulas, which is within the functional's error, so it is taken as level with them, which narrows the chemical potentials' range or fixes them.", "At a charge of +3 the defect can capture an electron from the conduction-band bottom, which frees 1.68 eV. The atoms then move, by 2.9 amu^½ Å in mass-weighted distance, and give 1.06 eV to phonons, so the emission peaks at 0.62 eV. Of that relaxation, 0.28 eV is the correction for the cell's size, mostly for the ions' polarisation beyond it. The motion and its forces are only those within the cell. By the forces that set off that motion, the phonons' mean energy is 62 meV, and so the Huang–Rhys factor is 17. That makes the band 0.60 eV wide at half its height in the cold, and 0.66 eV at 300 K. The two states' parabolas cross 0.09 eV up, which is the classical barrier to capture without light. Any error in HSE06's gap passes into these energies. This capture is at the level (+3/+2), 1.24 eV above the valence-band top and 1.68 eV below the conduction-band bottom. That isn't among the levels above, since the state at a charge of +2 misses being stable by 0.12 eV where it comes nearest. In that state, with one unpaired electron and 92% of the atoms' spin on six O and one Bi, it has 6 O at 2.25 to 2.30 Å, where Ca had 6 O at 2.33 to 2.39 Å. Stiff modes rule the phonons' mean energy, so the Huang–Rhys factor is a lower bound. By these energies so much of what the capture frees goes to phonons that it would hardly give light, so its peak and width are only for information. In our tests in GaN, this method's emission peaks were 0.15 to 0.9 eV too low.", "These further numbers aren't settled. With a calculated band mass of 0.5 free-electron masses, a hydrogen-like model would bind the electron at a charge of 0 by roughly 0.016 eV.", "No charge more negative than +1 was calculated. The defect may rearrange again to take more carriers, so which of those are stable isn't known.", "These numbers aren't settled, and are only for information. With the Fermi level at the valence-band top, the formation energy came out at 1.17 eV or less at a charge of 0. A bound isn't a run's energy, but that of the next charge with a weakly bound carrier added.", "O₂ is taken as no richer than at 1000 K and 1 bar, and all else is at 0 K. With the Fermi level less than 1.73 eV above the valence-band top its energy is below zero, so it would form until it had pushed the Fermi level back.", "The remaining notes are on the crystal's structure and ground state.", "The crystal lies 27 meV per atom above another structure of this formula, one from the Materials Project in space group C2/c.", "Without spin–orbit coupling, a wide gap in r²SCAN of an oxide of Bi is typically within about 10% of the measured edge of absorption."], "on_the_method": {"known_error": "This sort of defect wasn't checked systematically, but donors' levels deeper than 0.1 eV were 0.4 eV from measured ones on average, and anion vacancies' 0.6 eV; formation energies were 0.5 eV off for Schottky and Frenkel pairs, nearly all in halides, and a like calculation of neutral oxygen vacancies was 0.8 eV off."}}, "run_times": {"this_property": ["Our DFT code, r²SCAN single point (7 atoms, 80 k-points): 6 s on 4 vCPUs (AMD EPYC).", "Our DFT code, HSE06 single point with band energies (7 atoms, 80 k-points, bands at 2 k-points): 36 s on 16 vCPUs (AMD EPYC).", "Our DFT code, r²SCAN single point with band energies (7 atoms, 225 k-points, bands at 4 k-points): 9 s on 4 vCPUs (AMD EPYC).", "Our DFT code, r²SCAN DFPT Γ-point phonons, permittivity and Born charges with their ground state (7 atoms, 120 k-points, further k-points of its own for the field's response): 20 s on 16 vCPUs (AMD EPYC).", "pydefect, finite-size charge corrections, 16 runs: 2 to 4 s each on 4 vCPUs, summing to 39 s.", "Its runs, timed or not, include those on the perfect crystal, and any on an element, but not those behind its hull of competing phases."]}}